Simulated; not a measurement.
{"formula": "HfS3", "space_group": "Cmcm", "property": "point defect", "of": {"defect": "S vacancy", "site": ["S", "8g", 0.2042, 0.9111, 0.25]}, "method": {"name": "r²SCAN+rVV10 supercell at one k-point, searched from several starting structures in PBEsol, corrected for its size, and set against HSE06's band edges", "program": "VASP 6.6.1, with our DFT code for the band edges and the permittivity, and pydefect 0.10.1 for the correction", "known_error": "Seven anion vacancies' levels were 0.6 eV from measured ones on average; formation energies were 0.5 eV off for Schottky and Frenkel pairs, nearly all in halides, and a like calculation of neutral oxygen vacancies was 0.8 eV off."}, "notes": ["The remaining notes are on the crystal's structure and ground state.", "The gap in r²SCAN+rVV10 is typically 20 to 30% too narrow, by our tests."], "caution": "Some of these results are doubtful; see the notes after them.", "values": {"host_band_gap_eV": 1.79, "stable_charges": [0, -2], "transition_levels": [{"charges": "0/-2", "above_valence_band_eV": 1.61, "below_conduction_band_eV": 0.18}], "formation_energy_with_fermi_level_at_valence_band_top_eV": {"0": 0.32, "-1": 2.23, "-2": 3.53}, "formation_energy_with_fermi_level_in_mid_gap_eV": 0.32, "growth_for_these_energies": {"favours_the_defect": "most", "chemical_potentials_from_elements_at_0_K_eV": {"S": -0.12}, "in_equilibrium_with": ["solid HfS₂ from the Materials Project"]}, "opposite_growth": {"chemical_potentials_from_elements_at_0_K_eV": {"S": 0.0}, "in_equilibrium_with": ["elemental S"], "adds_to_formation_energy_eV": 0.12}, "capture_of_a_carrier": {"charge_before": -2, "captures": "hole", "zero_phonon_line_eV": 1.31, "relaxation_energy_eV": 0.52, "mean_phonon_energy_meV": 26, "huang_rhys_factor": 20.0, "classical_barrier_to_nonradiative_capture_eV": 0.3, "emission_peak_if_radiative_eV": 0.79, "emission_width_at_300_K_eV": 0.4}}, "structure": {"cell": {"a": 5.1, "b": 18.193, "c": 3.596}, "sites": [["Hf", "4c", 0, 0.1742, 0.25], ["S", "4c", 0, 0.7239, 0.25], ["S", "8g", 0.2042, 0.9111, 0.25]], "relaxed_in": "r²SCAN+rVV10", "starting_structure": "a calculated one from the Alexandria database"}, "ground_state": {"method": "r²SCAN+rVV10", "program": "our DFT code", "energy_above_hull_meV_per_atom": 8, "magnetic_order": "none"}, "notes_on_the_results": {"notes": ["Charges from +2 to −2 were calculated, in a supercell of 48 atoms whose images lie 10.1 Å apart. There, at one mean-value k-point, away from Γ, VASP relaxed nine defect structures with PBEsol, and then, with r²SCAN+rVV10, the best at each charge that the defect held. A relaxation stops, often at its first step in the second functional, once it is predicted to gain under 4 meV more in the first or 8 meV in the second, and that gain is counted. One that runs out of steps may have up to 50 meV left. The size correction (after Kumagai and Oba) uses a static permittivity of 5.5 to 14.3 by axis. Of two sites it is on the one that is lowest at a charge of 0, by 3.12 eV in PBEsol. Its other charges were started only there, and on another site its levels may differ.", "Aligned by the mean electrostatic potential, HSE06's valence-band top lies 0.35 eV below r²SCAN+rVV10's, and its conduction-band bottom 0.20 eV above r²SCAN+rVV10's, whose gap is 1.25 eV with the supercell's settings. These values leave out spin–orbit coupling, which hardly changes the ground state's gap. Unless it is said below, a deep level stays put while those edges move, so its depth changes by that edge's shift.", "The level (0/−2) takes more than one electron at once (negative U), and there the charge −1 lies 0.30 eV higher.", "At a charge of 0, one S atom nearby moves 1.0 Å, to lie between two empty sites, and then has 2 Hf at 2.43 Å. At a charge of −2, one S atom nearby moves 1.0 Å, to lie between two empty sites, and then has 2 Hf at 2.43 Å, and two S have formed a bond of 2.28 Å.", "At a charge of −2 the defect can capture a hole from the valence-band top, which frees 1.31 eV. The atoms then move, by 3.0 amu^½ Å in mass-weighted distance, and give 0.52 eV to phonons, so the emission peaks at 0.79 eV. By the forces that set off that motion, the phonons' mean energy is 26 meV, and so the Huang–Rhys factor is 20. That makes the band 0.27 eV wide at half its height in the cold, and 0.40 eV at 300 K. The two states' parabolas cross 0.30 eV up, which is the classical barrier to capture without light. Any error in HSE06's gap passes into these energies. This capture is at the level (−1/−2), 1.31 eV above the valence-band top and 0.48 eV below the conduction-band bottom. That isn't among the levels above, since the state at a charge of −1 misses being stable by 0.30 eV where it comes nearest. In that state, with one unpaired electron and 67% of the atoms' spin on four S, one S atom nearby moves 1.0 Å, to lie between two empty sites, and then has 2 Hf at 2.43 Å. Stiff modes rule the phonons' mean energy, so the Huang–Rhys factor is a lower bound. In our tests in GaN, this method's emission peaks were 0.15 to 0.9 eV too low.", "That near the conduction-band bottom, and at so high a charge, (0/−2) may not lie in the gap at all, given the error of the correction for the cell's size.", "With the Fermi level less than 0.02 eV below the conduction-band bottom its energy is below zero, so it would form until it had pushed the Fermi level back.", "The level (0/−2) lies inside r²SCAN's own conduction band, and would leave the gap if it moved with that edge to HSE06's. Only the nearest neighbours are listed, so longer bonds may be left out.", "The remaining notes are on the crystal's structure and ground state.", "The crystal lies 8 meV per atom above another structure of this formula, one from the Materials Project in space group P2_1/m."]}, "run_times": {"this_property": ["Our DFT code, r²SCAN single point, 2 runs (8 atoms): 8 s (60 k-points) and 10 s (224 k-points) on 4 vCPUs (AMD EPYC).", "Our DFT code, r²SCAN single point with band energies, 2 runs (8 atoms, 60 k-points): 6 s (bands at 4 k-points) and 10 s (bands at 68 k-points) on 4 vCPUs (AMD EPYC).", "Our DFT code, HSE06 single point with band energies (8 atoms, 96 k-points, bands at 1 k-point): 47 s on 16 vCPUs (AMD EPYC).", "Our DFT code, r²SCAN single point with band energies (8 atoms, 140 k-points, bands at 4 k-points): 5 s on 4 vCPUs (AMD EPYC).", "Our DFT code, r²SCAN DFPT Γ-point phonons, permittivity and Born charges with their ground state (8 atoms, 140 k-points, 480-point k-mesh for the density and further k-points of its own for the field's response): 55 s on 16 vCPUs (AMD EPYC).", "pydefect, finite-size charge corrections, 11 runs: 2 to 3 s each on 4 vCPUs (AMD EPYC), summing to 29 s.", "Its runs, timed or not, include those on the perfect crystal, and any on an element, but not those behind its hull of competing phases."]}}